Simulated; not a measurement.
{"material": "amorphous AlLaO₃ on Si", "family": "amorphous insulators on silicon, germanium and other cubic channels", "design": {"channel": "Si", "host": "Al", "guest": "La", "share": 0.5, "nitrogen": 0}, "what": "one periodic stack of amorphous AlLaO₃ and Si(001), with two interfaces", "formula": "Al23La23O85Si88", "method": "A stack is periodic, with two abrupt interfaces on Si(001), and has no native oxide, interlayer, hydrogen or fixed charge. The insulator has just enough extra anions to take the electrons of the faces' cut bonds. The insulator was melted and quenched between the faces by the learned potential PET-MAD, with every mass set to 25 u, under restraints that keep the channel whole, its back bonds free of anions, the anions apart and the film unpolarised. Then r²SCAN relaxed it for up to about eight steps at one k-point, with the channel's inner planes held, and lined up the two sides by the potentials at their atoms. The insulator's edges are medians over 6 cells of the glass alone, which PET-MAD quenched and r²SCAN relaxed. They are from PBE0 with 1/ε∞ of exact exchange, in one snapshot of PET-MAD's zero-point and 300 K vibrations. The channel's edges are HSE06's at r²SCAN's lattice, with the valence edge raised as spin–orbit coupling raises r²SCAN's. The code is our DFT code, but for the channel's lattice and spin–orbit shift and the glass's ε∞, which are VASP's.", "check_against_measurements": {"summary": "This method failed its check, against internal photoemission from one group on 12 channels and photoemission from seven groups on silicon. Between channels, a change in the insulator's conduction edge over the channel's valence edge was 0.68 eV off (root mean square), where 0.5 was allowed and predicting no change gives 0.70. A change of insulator was 0.69 eV off for electrons, against 0.64, and 0.87 for holes, against 0.92. Without silica, both were about twice as far off as predicting no change. Against internal photoemission, the conduction edges of insulators other than silica lay 0.5 eV too low on silicon, on average, and 0.5 eV too high on germanium. Barriers for holes were 0.7 eV too high on average, and Al₂O₃'s and HfO₂'s on silicon 0.9 to 2.3 eV too high. Nine of the alloy channels weren't compared, SiGe among them. The channel's gap, which the barrier for electrons subtracts, is unchecked, as are the density, the permittivity and the bonds.", "properties": {}}, "caveats": ["The potential feels no long-range field, and it sets where the ions near the interface end up, and so the interface's dipole. Melting eight pairs again in r²SCAN moved their mean barriers by up to 0.7 eV, and the standard errors leave that out.", "A stack has a gap if r²SCAN gives it over 0.3 eV at its one k-point. The others are averaged in, and the mean is unsound if they are the majority.", "By our own rule, a cell is partly crystallised if its cations' strongest Bragg peak is over half a perfect crystal's. Glassy ones have 0.15 to 0.4 of it, and some lie between.", "The hybrid's gaps of these glasses can miss those of real films by about 2 eV either way. Silica's is 9.9 eV against a measured 8.9 (Afanas'ev and Stesmans, 2000)."], "against_photoemission": "In this design's mean, the insulator's conduction edge over the channel's valence edge is 0.14 eV above one group's measured value, and the barrier for holes is 0.30 eV above what follows from that group's gap of the insulator.", "this_stack": {"electron_barrier_ev": 1.882, "hole_barrier_ev": 3.143, "r2scan_gap_at_one_k_point_ev": 1.209}, "mean_of_all_stacks": {"electron_barrier_ev": 2.124, "hole_barrier_ev": 2.901, "percent_with_a_gap": 100.0}, "partly_crystallised": false, "strongest_bragg_peak_of_the_cations": 0.267, "mean_atom_of_the_channel_faces": {"bonds_to_insulator_anions": 2.0, "bonds_to_insulator_cations": 0.0, "bonds_along_the_face": 0.0, "share_with_under_four_bonds": 0.0}, "largest_force_left_ev_angstrom": 0.103, "quench_ps": 13.8, "structure_from_learned_potential": {"lattice_angstrom": [[10.88, 0.0, 0.0], [0.0, 10.88, 0.0], [0.0, 0.0, 32.167]], "sites_fractional": [["Si", 0.0202, 0.0193, 0.4238], ["Si", 0.2289, 0.223, 0.4213], ["Si", 0.0103, 0.5152, 0.4192], ["Si", 0.2197, 0.7277, 0.4219], ["Si", 0.5152, 0.018, 0.4246], ["Si", 0.7313, 0.2214, 0.4269], ["Si", 0.5163, 0.516, 0.4244], ["Si", 0.7328, 0.7138, 0.4246], ["Si", 0.1251, 0.3721, 0.381], ["Si", 0.3774, 0.1228, 0.3799], ["Si", 0.1211, 0.8745, 0.3801], ["Si", 0.3728, 0.6228, 0.3824], ["Si", 0.6249, 0.3693, 0.3846], ["Si", 0.8759, 0.1252, 0.3821], ["Si", 0.6262, 0.8698, 0.3853], ["Si", 0.8708, 0.6213, 0.3778], ["Si", 0.9977, 0.2503, 0.3386], ["Si", 0.2506, 0.9977, 0.3383], ["Si", 0.9962, 0.7509, 0.3376], ["Si", 0.2509, 0.4973, 0.3388], ["Si", 0.4995, 0.252, 0.3389], ["Si", 0.75, 0.9958, 0.3404], ["Si", 0.4991, 0.7511, 0.3402], ["Si", 0.7457, 0.4931, 0.3385], ["Si", 0.125, 0.125, 0.2959], ["Si", 0.375, 0.375, 0.2959], ["Si", 0.125, 0.625, 0.2959], ["Si", 0.375, 0.875, 0.2959], ["Si", 0.625, 0.125, 0.2959], ["Si", 0.875, 0.375, 0.2959], ["Si", 0.625, 0.625, 0.2959], ["Si", 0.875, 0.875, 0.2959], ["Si", 0.0, 0.0, 0.2537], ["Si", 0.25, 0.25, 0.2537], ["Si", 0.0, 0.5, 0.2537], ["Si", 0.25, 0.75, 0.2537], ["Si", 0.5, 0.0, 0.2537], ["Si", 0.75, 0.25, 0.2537], ["Si", 0.5, 0.5, 0.2537], ["Si", 0.75, 0.75, 0.2537], ["Si", 0.125, 0.375, 0.2114], ["Si", 0.375, 0.125, 0.2114], ["Si", 0.125, 0.875, 0.2114], ["Si", 0.375, 0.625, 0.2114], ["Si", 0.625, 0.375, 0.2114], ["Si", 0.875, 0.125, 0.2114], ["Si", 0.625, 0.875, 0.2114], ["Si", 0.875, 0.625, 0.2114], ["Si", 0.0, 0.25, 0.1691], ["Si", 0.25, 0.0, 0.1691], ["Si", 0.0, 0.75, 0.1691], ["Si", 0.25, 0.5, 0.1691], ["Si", 0.5, 0.25, 0.1691], ["Si", 0.75, 0.0, 0.1691], ["Si", 0.5, 0.75, 0.1691], ["Si", 0.75, 0.5, 0.1691], ["Si", 0.125, 0.125, 0.1268], ["Si", 0.375, 0.375, 0.1268], ["Si", 0.125, 0.625, 0.1268], ["Si", 0.375, 0.875, 0.1268], ["Si", 0.625, 0.125, 0.1268], ["Si", 0.875, 0.375, 0.1268], ["Si", 0.625, 0.625, 0.1268], ["Si", 0.875, 0.875, 0.1268], ["Si", 0.006, 0.9953, 0.0843], ["Si", 0.2494, 0.2523, 0.0847], ["Si", 0.0008, 0.5015, 0.0842], ["Si", 0.2517, 0.7499, 0.0832], ["Si", 0.5008, 0.9998, 0.0838], ["Si", 0.7508, 0.2505, 0.0838], ["Si", 0.5065, 0.4966, 0.0856], ["Si", 0.7494, 0.7515, 0.0859], ["Si", 0.1299, 0.3834, 0.0412], ["Si", 0.3788, 0.1311, 0.0427], ["Si", 0.1334, 0.876, 0.0381], ["Si", 0.3911, 0.6291, 0.0448], ["Si", 0.6337, 0.3809, 0.0404], ["Si", 0.8794, 0.1229, 0.0443], ["Si", 0.6274, 0.873, 0.0425], ["Si", 0.8792, 0.6341, 0.0438], ["Si", 0.0256, 0.2262, 0.0042], ["Si", 0.2423, 0.0278, 0.998], ["Si", 0.9754, 0.7777, 0.9991], ["Si", 0.2836, 0.4968, 0.0027], ["Si", 0.4784, 0.2821, 0.0022], ["Si", 0.7693, 0.9827, 0.0032], ["Si", 0.5305, 0.728, 0.9986], ["Si", 0.7447, 0.5292, 0.0002], ["O", 0.6049, 0.0545, 0.5538], ["O", 0.1164, 0.9475, 0.5488], ["O", 0.7579, 0.8832, 0.7872], ["La", 0.0827, 0.3723, 0.7556], ["O", 0.0681, 0.4828, 0.8206], ["La", 0.5206, 0.6895, 0.8371], ["O", 0.1885, 0.3592, 0.8972], ["O", 0.4101, 0.2707, 0.8364], ["La", 0.5764, 0.0961, 0.6767], ["O", 0.8431, 0.95, 0.6771], ["La", 0.1844, 0.7547, 0.7785], ["O", 0.8065, 0.7376, 0.4682], ["O", 0.4679, 0.7745, 0.9567], ["O", 0.7028, 0.2916, 0.5594], ["O", 0.8201, 0.4907, 0.9586], ["O", 0.7341, 0.5893, 0.5402], ["O", 0.9606, 0.9636, 0.4658], ["La", 0.2789, 0.7823, 0.927], ["O", 0.3627, 0.7236, 0.695], ["La", 0.4212, 0.6971, 0.5119], ["La", 0.7999, 0.0573, 0.5136], ["La", 0.3991, 0.5239, 0.7295], ["Al", 0.9475, 0.591, 0.8269], ["La", 0.8789, 0.7935, 0.7298], ["O", 0.2775, 0.4618, 0.5317], ["O", 0.6931, 0.117, 0.7425], ["O", 0.736, 0.3821, 0.7423], ["O", 0.4121, 0.1489, 0.7135], ["Al", 0.7437, 0.741, 0.5198], ["Al", 0.7474, 0.2452, 0.7696], ["O", 0.2874, 0.2678, 0.4656], ["La", 0.9381, 0.1552, 0.6786], ["O", 0.5278, 0.2491, 0.6119], ["O", 0.7578, 0.2552, 0.6532], ["O", 0.4402, 0.9821, 0.4656], ["La", 0.8616, 0.4119, 0.5202], ["O", 0.9974, 0.1107, 0.8837], ["O", 0.3285, 0.3823, 0.6727], ["O", 0.8583, 0.8408, 0.5417], ["O", 0.495, 0.6449, 0.5772], ["O", 0.7957, 0.5328, 0.8182], ["Al", 0.6345, 0.1217, 0.8406], ["O", 0.4317, 0.974, 0.6459], ["O", 0.6558, 0.2735, 0.8174], ["O", 0.292, 0.9963, 0.9519], ["O", 0.7071, 0.0399, 0.9627], ["O", 0.1944, 0.5678, 0.7397], ["La", 0.8142, 0.4906, 0.6792], ["Al", 0.9173, 0.2207, 0.9115], ["O", 0.1633, 0.8158, 0.6255], ["O", 0.5488, 0.4917, 0.7868], ["O", 0.0043, 0.9815, 0.8179], ["O", 0.9388, 0.4567, 0.4573], ["O", 0.0066, 0.7217, 0.9526], ["La", 0.7499, 0.454, 0.8898], ["O", 0.1732, 0.5045, 0.6072], ["O", 0.5539, 0.4812, 0.8677], ["O", 0.3133, 0.9251, 0.7499], ["Al", 0.6757, 0.3228, 0.6128], ["O", 0.2948, 0.3272, 0.7551], ["O", 0.1344, 0.1131, 0.439], ["La", 0.1532, 0.6324, 0.6676], ["Al", 0.2971, 0.2571, 0.7051], ["O", 0.8367, 0.8351, 0.8746], ["Al", 0.1002, 0.9957, 0.865], ["O", 0.0285, 0.0507, 0.6251], ["O", 0.8744, 0.8839, 0.9877], ["O", 0.2506, 0.7847, 0.4672], ["O", 0.5586, 0.112, 0.8877], ["Al", 0.6404, 0.1486, 0.9322], ["O", 0.2113, 0.174, 0.5721], ["O", 0.9466, 0.3533, 0.8805], ["O", 0.3578, 0.8895, 0.5553], ["Al", 0.0927, 0.3553, 0.854], ["La", 0.341, 0.1947, 0.9016], ["Al", 0.9569, 0.143, 0.8214], ["La", 0.909, 0.8403, 0.6198], ["O", 0.2306, 0.5749, 0.9633], ["O", 0.9465, 0.158, 0.5471], ["O", 0.3714, 0.3815, 0.987], ["O", 0.0975, 0.8162, 0.7175], ["O", 0.6349, 0.624, 0.9855], ["O", 0.6179, 0.6211, 0.4391], ["La", 0.0466, 0.4852, 0.9397], ["Al", 0.3646, 0.3716, 0.4976], ["O", 0.5197, 0.2272, 0.9572], ["O", 0.0108, 0.5623, 0.5348], ["O", 0.7849, 0.2502, 0.4728], ["O", 0.5994, 0.8061, 0.5201], ["O", 0.4267, 0.7114, 0.7749], ["La", 0.3152, 0.343, 0.5999], ["Al", 0.7083, 0.5144, 0.7719], ["O", 0.7107, 0.7442, 0.6112], ["O", 0.9837, 0.3791, 0.6924], ["O", 0.9383, 0.6711, 0.6664], ["O", 0.7584, 0.2433, 0.9142], ["Al", 0.65, 0.6086, 0.5878], ["O", 0.7416, 0.6236, 0.7341], ["La", 0.5421, 0.8739, 0.5924], ["O", 0.4369, 0.2615, 0.5308], ["Al", 0.8482, 0.9235, 0.8304], ["O", 0.567, 0.9031, 0.726], ["O", 0.1599, 0.1693, 0.7023], ["O", 0.1012, 0.2307, 0.8194], ["Al", 0.0704, 0.0925, 0.5741], ["O", 0.2043, 0.7039, 0.5466], ["O", 0.3522, 0.725, 0.8646], ["Al", 0.431, 0.8199, 0.7332], ["La", 0.3335, 0.1193, 0.7896], ["La", 0.0298, 0.7682, 0.499], ["O", 0.9781, 0.7151, 0.7947], ["O", 0.7946, 0.0812, 0.8364], ["Al", 0.6426, 0.9789, 0.7662], ["O", 0.0936, 0.8512, 0.8882], ["O", 0.9758, 0.2736, 0.9593], ["O", 0.63, 0.1109, 0.4386], ["O", 0.2516, 0.0455, 0.8575], ["Al", 0.2145, 0.8408, 0.5748], ["Al", 0.564, 0.2065, 0.5585], ["Al", 0.1578, 0.5512, 0.5555], ["O", 0.1074, 0.6266, 0.4356], ["O", 0.9048, 0.2209, 0.7762], ["Al", 0.5261, 0.3774, 0.8266], ["O", 0.6781, 0.4808, 0.6201], ["Al", 0.9592, 0.7669, 0.8999], ["La", 0.2384, 0.9622, 0.6784], ["O", 0.5452, 0.0309, 0.8063], ["La", 0.3062, 0.0611, 0.5124], ["O", 0.4542, 0.4769, 0.4693], ["O", 0.1331, 0.1299, 0.9907], ["O", 0.9514, 0.6111, 0.8826]]}, "structure_after_r2scan": {"lattice_angstrom": [[10.88, 0.0, 0.0], [0.0, 10.88, 0.0], [0.0, 0.0, 32.167]], "sites_fractional": [["Si", 0.0202, 0.0163, 0.4219], ["Si", 0.2265, 0.224, 0.4199], ["Si", 0.007, 0.5151, 0.4182], ["Si", 0.2162, 0.7285, 0.421], ["Si", 0.5119, 0.0181, 0.4234], ["Si", 0.7288, 0.2203, 0.4252], ["Si", 0.5137, 0.5147, 0.4235], ["Si", 0.7301, 0.713, 0.4237], ["Si", 0.1224, 0.3725, 0.3804], ["Si", 0.376, 0.1242, 0.3791], ["Si", 0.1209, 0.8736, 0.3785], ["Si", 0.3708, 0.6229, 0.3823], ["Si", 0.6235, 0.369, 0.3839], ["Si", 0.8749, 0.1246, 0.3814], ["Si", 0.6243, 0.8696, 0.3851], ["Si", 0.8691, 0.6219, 0.377], ["Si", 0.9969, 0.2494, 0.338], ["Si", 0.2505, 0.998, 0.3376], ["Si", 0.9953, 0.7499, 0.3368], ["Si", 0.2498, 0.4971, 0.3385], ["Si", 0.4992, 0.2516, 0.3382], ["Si", 0.7488, 0.9952, 0.3399], ["Si", 0.4984, 0.75, 0.3398], ["Si", 0.7449, 0.4929, 0.338], ["Si", 0.125, 0.125, 0.2959], ["Si", 0.375, 0.375, 0.2959], ["Si", 0.125, 0.625, 0.2959], ["Si", 0.375, 0.875, 0.2959], ["Si", 0.625, 0.125, 0.2959], ["Si", 0.875, 0.375, 0.2959], ["Si", 0.625, 0.625, 0.2959], ["Si", 0.875, 0.875, 0.2959], ["Si", 0.0, 0.0, 0.2537], ["Si", 0.25, 0.25, 0.2537], ["Si", 0.0, 0.5, 0.2537], ["Si", 0.25, 0.75, 0.2537], ["Si", 0.5, 0.0, 0.2537], ["Si", 0.75, 0.25, 0.2537], ["Si", 0.5, 0.5, 0.2537], ["Si", 0.75, 0.75, 0.2537], ["Si", 0.125, 0.375, 0.2114], ["Si", 0.375, 0.125, 0.2114], ["Si", 0.125, 0.875, 0.2114], ["Si", 0.375, 0.625, 0.2114], ["Si", 0.625, 0.375, 0.2114], ["Si", 0.875, 0.125, 0.2114], ["Si", 0.625, 0.875, 0.2114], ["Si", 0.875, 0.625, 0.2114], ["Si", 0.0, 0.25, 0.1691], ["Si", 0.25, 0.0, 0.1691], ["Si", 0.0, 0.75, 0.1691], ["Si", 0.25, 0.5, 0.1691], ["Si", 0.5, 0.25, 0.1691], ["Si", 0.75, 0.0, 0.1691], ["Si", 0.5, 0.75, 0.1691], ["Si", 0.75, 0.5, 0.1691], ["Si", 0.125, 0.125, 0.1268], ["Si", 0.375, 0.375, 0.1268], ["Si", 0.125, 0.625, 0.1268], ["Si", 0.375, 0.875, 0.1268], ["Si", 0.625, 0.125, 0.1268], ["Si", 0.875, 0.375, 0.1268], ["Si", 0.625, 0.625, 0.1268], ["Si", 0.875, 0.875, 0.1268], ["Si", 0.0043, 0.9961, 0.0842], ["Si", 0.2489, 0.2519, 0.0847], ["Si", 0.9996, 0.502, 0.0842], ["Si", 0.2509, 0.7504, 0.0832], ["Si", 0.5001, 0.0001, 0.0837], ["Si", 0.7501, 0.2507, 0.0837], ["Si", 0.5056, 0.4971, 0.0856], ["Si", 0.7481, 0.7522, 0.0858], ["Si", 0.1267, 0.3817, 0.0413], ["Si", 0.3768, 0.13, 0.0424], ["Si", 0.1306, 0.8754, 0.038], ["Si", 0.3878, 0.628, 0.0447], ["Si", 0.6314, 0.3802, 0.04], ["Si", 0.8769, 0.1223, 0.0437], ["Si", 0.6243, 0.8723, 0.042], ["Si", 0.877, 0.6334, 0.0436], ["Si", 0.023, 0.2257, 0.0036], ["Si", 0.2384, 0.028, 0.998], ["Si", 0.9722, 0.7772, 0.9988], ["Si", 0.2792, 0.4949, 0.003], ["Si", 0.4747, 0.2821, 0.002], ["Si", 0.7671, 0.9814, 0.0028], ["Si", 0.5264, 0.7264, 0.9983], ["Si", 0.741, 0.5299, 0.0002], ["O", 0.6141, 0.0561, 0.5537], ["O", 0.1061, 0.9464, 0.547], ["O", 0.7513, 0.8834, 0.7867], ["La", 0.0719, 0.3676, 0.7542], ["O", 0.0562, 0.481, 0.8189], ["La", 0.5067, 0.6818, 0.8382], ["O", 0.1809, 0.3592, 0.8957], ["O", 0.4024, 0.2683, 0.8364], ["La", 0.5691, 0.0912, 0.6763], ["O", 0.8288, 0.9515, 0.6763], ["La", 0.1733, 0.7503, 0.7773], ["O", 0.8026, 0.7356, 0.4676], ["O", 0.4609, 0.7712, 0.9566], ["O", 0.6918, 0.3026, 0.5593], ["O", 0.815, 0.49, 0.9584], ["O", 0.7289, 0.588, 0.5406], ["O", 0.9616, 0.9583, 0.4637], ["La", 0.27, 0.781, 0.9278], ["O", 0.3491, 0.7238, 0.6961], ["La", 0.4149, 0.6959, 0.5103], ["La", 0.7963, 0.0496, 0.51], ["La", 0.386, 0.519, 0.7289], ["Al", 0.9372, 0.5904, 0.8267], ["La", 0.8668, 0.7935, 0.7289], ["O", 0.2776, 0.4614, 0.531], ["O", 0.6811, 0.1155, 0.7419], ["O", 0.7312, 0.3807, 0.7427], ["O", 0.3979, 0.1369, 0.7119], ["Al", 0.738, 0.7377, 0.5192], ["Al", 0.7395, 0.2421, 0.769], ["O", 0.2809, 0.2709, 0.4644], ["La", 0.9269, 0.1549, 0.677], ["O", 0.5188, 0.244, 0.6105], ["O", 0.7465, 0.2589, 0.6525], ["O", 0.4347, 0.9854, 0.4644], ["La", 0.8599, 0.4047, 0.5197], ["O", 0.9908, 0.1101, 0.8833], ["O", 0.3259, 0.3745, 0.6717], ["O", 0.8527, 0.8389, 0.5404], ["O", 0.4871, 0.6494, 0.5754], ["O", 0.7845, 0.5331, 0.8186], ["Al", 0.6286, 0.1185, 0.841], ["O", 0.4276, 0.969, 0.6447], ["O", 0.6487, 0.2695, 0.817], ["O", 0.2868, 0.9937, 0.9518], ["O", 0.7028, 0.0387, 0.9627], ["O", 0.1814, 0.562, 0.7379], ["La", 0.8035, 0.4903, 0.679], ["Al", 0.9106, 0.2195, 0.9113], ["O", 0.1566, 0.8201, 0.6244], ["O", 0.5393, 0.4851, 0.786], ["O", 0.9982, 0.9799, 0.8177], ["O", 0.9333, 0.4588, 0.4562], ["O", 0.0043, 0.7205, 0.9523], ["La", 0.7421, 0.4522, 0.89], ["O", 0.1708, 0.5037, 0.6065], ["O", 0.546, 0.4762, 0.8676], ["O", 0.3048, 0.9197, 0.7519], ["Al", 0.6616, 0.3264, 0.6128], ["O", 0.2854, 0.3215, 0.7537], ["O", 0.1343, 0.1111, 0.4373], ["La", 0.1418, 0.6343, 0.6665], ["Al", 0.2883, 0.2509, 0.7041], ["O", 0.831, 0.8335, 0.8747], ["Al", 0.0934, 0.9949, 0.8649], ["O", 0.0057, 0.0538, 0.6209], ["O", 0.8718, 0.8831, 0.9863], ["O", 0.2437, 0.7885, 0.4663], ["O", 0.5519, 0.1081, 0.8879], ["Al", 0.6343, 0.1465, 0.9321], ["O", 0.1992, 0.1729, 0.5694], ["O", 0.9388, 0.3514, 0.8797], ["O", 0.349, 0.8939, 0.5529], ["Al", 0.0838, 0.3545, 0.8526], ["La", 0.3334, 0.195, 0.9018], ["Al", 0.9489, 0.1405, 0.8208], ["La", 0.8986, 0.8436, 0.6188], ["O", 0.2243, 0.5721, 0.9636], ["O", 0.9391, 0.1625, 0.5419], ["O", 0.3687, 0.3818, 0.9863], ["O", 0.0861, 0.8175, 0.7167], ["O", 0.6321, 0.6246, 0.9846], ["O", 0.6152, 0.6202, 0.4375], ["La", 0.0416, 0.4838, 0.9387], ["Al", 0.3629, 0.3693, 0.497], ["O", 0.5148, 0.2266, 0.9569], ["O", 0.0101, 0.5565, 0.5339], ["O", 0.7805, 0.249, 0.4713], ["O", 0.5944, 0.805, 0.5169], ["O", 0.4157, 0.7037, 0.7752], ["La", 0.306, 0.3366, 0.5991], ["Al", 0.699, 0.5122, 0.772], ["O", 0.7017, 0.7473, 0.6091], ["O", 0.9727, 0.3786, 0.6913], ["O", 0.9276, 0.6706, 0.6654], ["O", 0.7516, 0.2415, 0.9136], ["Al", 0.6407, 0.6097, 0.5873], ["O", 0.7318, 0.6217, 0.7342], ["La", 0.5351, 0.8764, 0.5893], ["O", 0.4321, 0.2547, 0.5288], ["Al", 0.8425, 0.9204, 0.8301], ["O", 0.5577, 0.8979, 0.727], ["O", 0.1494, 0.1665, 0.6993], ["O", 0.0918, 0.2297, 0.8181], ["Al", 0.0574, 0.0932, 0.5709], ["O", 0.1995, 0.7039, 0.5462], ["O", 0.337, 0.7241, 0.8643], ["Al", 0.4226, 0.8148, 0.7346], ["La", 0.3268, 0.1156, 0.7901], ["La", 0.0247, 0.7624, 0.4987], ["O", 0.9671, 0.7156, 0.7946], ["O", 0.7881, 0.0783, 0.8363], ["Al", 0.6336, 0.9769, 0.7663], ["O", 0.0874, 0.8512, 0.8883], ["O", 0.9704, 0.2729, 0.9588], ["O", 0.6286, 0.109, 0.4371], ["O", 0.2439, 0.0471, 0.8573], ["Al", 0.2076, 0.8431, 0.5735], ["Al", 0.5611, 0.2055, 0.557], ["Al", 0.157, 0.5498, 0.5548], ["O", 0.1047, 0.6267, 0.4343], ["O", 0.8964, 0.2129, 0.7746], ["Al", 0.5197, 0.3725, 0.8263], ["O", 0.6595, 0.4843, 0.6215], ["Al", 0.9537, 0.766, 0.8999], ["La", 0.2356, 0.9592, 0.6795], ["O", 0.5379, 0.0295, 0.8065], ["La", 0.2895, 0.0599, 0.5086], ["O", 0.4528, 0.4745, 0.4684], ["O", 0.1315, 0.1316, 0.989], ["O", 0.9462, 0.6105, 0.8821]]}, "definitions": "The barrier for holes is the channel's valence edge less the insulator's, and that for electrons is the insulator's conduction edge less the channel's. By our own rule, the glass's valence edge passes over one filled level for every 20 anions, which in oxides usually puts it 0.2 to 0.7 eV under the highest, and with nitrogen can put it further. Its conduction edge passes over up to as many empty levels that are spread over fewer than ten atoms.", "run_times": ["r²SCAN and HSE06 on the channel's crystal in our DFT code (8 atoms): 26 s on 16 vCPUs (Intel Xeon).", "melt, quench and vibrations of the glass with PET-MAD, 6 runs (105 atoms): 854 to 948 s each on 4 vCPUs (Intel Xeon).", "r²SCAN relaxation of the glass in our DFT code, 6 runs (105 atoms): 147 to 746 s each on 16 vCPUs (AMD EPYC, Intel Xeon).", "levels of the glass in our DFT code, once with HSE06 and twice with dielectric-dependent PBE0, 6 runs (105 atoms): 318 to 396 s each on 16 vCPUs (AMD EPYC, Intel Xeon).", "melt and quench of the insulator on the channel with PET-MAD, 10 runs (219 atoms): 588 to 718 s each on 16 vCPUs (Intel Xeon).", "r²SCAN relaxation of the stack in our DFT code, 10 runs (219 atoms): 97 to 202 s each on 16 vCPUs (AMD EPYC, Intel Xeon)."]}